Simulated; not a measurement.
{"formula": "Sr3GeO5", "space_group": "I4/mcm", "property": "refractive index and optical absorption", "method": {"name": "r²SCAN by independent particles, moved to HSE06's gap, without excitons, local fields, phonons or spin–orbit coupling", "program": "dft", "known_error": "In our tests on 54 crystals with direct gaps over 1.2 eV, it missed the refractive index measured below the gap by 3% on average, while Abbe numbers were about a quarter too high, and absorption near the edge was often only half the measured."}, "notes": ["The remaining notes are on the crystal's structure and ground state.", "The gap in r²SCAN is typically 20 to 30% too narrow, by our tests."], "caution": "The crystal's structure or ground state is in some doubt; see the notes after the results.", "values": {"refractive_index_at_long_wavelengths": 1.81, "electronic_permittivity": 3.29, "refractive_index_at_589_nm": 1.84, "refractive_index_at_589_nm_by_polarisation": {"across c": 1.84, "along c": 1.85}, "birefringence_at_long_wavelengths": 0.009, "birefringence_at_589_nm": 0.01, "abbe_number": 46, "onset_of_direct_absorption_at_1_per_μm_eV": 4.68, "onset_above_band_gap_eV": 0.27, "onset_of_direct_absorption_at_10_per_μm_eV": 6.51, "direct_absorption_at_589_nm_per_μm": 0, "efficiency_of_an_ideal_solar_cell_0.5_μm_thick_by_direct_absorption_percent": 0.0}, "structure": {"cell": {"a": 6.882, "c": 11.233}, "sites": [["Sr", "4a", 0, 0, 0.25], ["Sr", "8h", 0.1803, 0.6803, 0], ["Ge", "4b", 0, 0.5, 0.25], ["O", "4c", 0, 0, 0], ["O", "16l", 0.1408, 0.6408, 0.347]], "relaxed_in": "r²SCAN", "starting_structure": "a guess, made by putting other elements into a known structure and scaling its cell"}, "ground_state": {"method": "r²SCAN", "program": "dft", "energy_above_hull_meV_per_atom": 24, "magnetic_order": "none"}, "notes_on_the_results": {"notes": ["Every transition is moved up by 0.98 eV, which makes the least direct gap 4.40 eV, as in HSE06. That is also its band gap.", "The transition across r²SCAN's least direct gap, at Γ, is weak: its Kane energy 2|p|²/m is 0.73 eV, as a mean over polarisations (1.1 across c and 0.00 along c). That is summed over the 2 transitions within about 0.03 eV of the lowest. The first transition at that point whose mean Kane energy is 1 eV or more lies 1.83 eV higher.", "Some polarisation reaches 1 per μm at 4.56 eV, and at 4.72 eV all of them do, a spread of 0.16 eV. By axis, it is first reached at 4.56 eV across c and 4.72 eV along c.", "Up to 11 eV, the mean ε₂, smoothed, has a peak of 6.4 at 8.7 eV.", "The onsets share the error of HSE06's gap. In our tests on crystals other than halides to which it gave 4 to 6 eV, HSE06 missed 14 measured band gaps by 0.4 eV on average, nearly always too narrow, and 28 edges of absorption by as much, either way.", "The remaining notes are on the crystal's structure and ground state.", "Another structure of this formula, one from the Materials Project in space group P4/ncc, lies 18 meV per atom below the crystal."]}, "run_times": {"this_property": ["HSE06 single point with band energies (18 atoms, 3×3×3 k-mesh, bands at 5 k-points): 28 s on 16 vCPUs (AMD EPYC).", "r²SCAN single point with independent-particle optics, 2 runs (18 atoms, 75 k-points): 19 s (1 k-point for the optics, 60 empty bands) and 4.6 min (87 empty bands) on 4 vCPUs (AMD EPYC).", "Together these used 27 vCPU-minutes."]}}